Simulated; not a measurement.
{"formula": "PbC4NH5S2", "space_group": "P-1", "property": "Seebeck coefficient against doping and temperature", "of": {"carriers": "electrons"}, "method": {"name": "Boltzmann equation at a constant relaxation time, on r²SCAN's bands with spin–orbit coupling", "program": "The DFT code and BoltzTraP2 26.3.1", "known_error": "In our only tests with gaps over 1 eV in r²SCAN, on three oxides and TiCoSb, whose gaps reach 2.2 eV, it fell short of all 14 measured coefficients, typically by a third."}, "notes": ["BoltzTraP2 interpolated the bands from 458 k-points that symmetry leaves distinct, and misses further points near the edges by about 1 meV.", "Each mass is that of one parabolic band with as many electrons and the same conductivity or Seebeck coefficient.", "The values without an axis are for grains of all orientations side by side. In so low a symmetry the axes are the conductivity's principal ones, which are found anew at each doping and temperature.", "While one sign of carrier conducts, the coefficient depends on how the relaxation time changes with energy, and not on its length. The second set of values has scattering in proportion to the density of states, which in doped crystals missed measurements by more, nearly always falling short, and sometimes had the wrong sign.", "The highest power factor is sought among the dopings of 10¹⁷ to 10²¹ per cm³ that give the coefficient the carriers' own sign, and leave the Fermi level within 0.5 eV of the gap.", "Doping only moves the Fermi level in the static crystal's bands, which is crude at 10²¹ per cm³. Phonon drag and polarons are left out, and whether the crystal can be so doped or so heated isn't calculated.", "The remaining notes are on the crystal's structure and ground state.", "The gap in r²SCAN is typically 20 to 30% too narrow, by our tests.", "With spin–orbit coupling a gap in r²SCAN is usually too narrow, so it needn't be nearer the real one than the gap without."], "caution": "The crystal's structure or ground state is in some doubt; see the notes after the results.", "values": {"net_doping_per_cm3": [1e+18, 1e+19, 1e+20, 1e+21], "seebeck_coefficient_microvolt_per_K": {"300 K": [-638, -440, -249, -90], "600 K": [-714, -516, -318, -123], "900 K": [-740, -542, -343, -141]}, "seebeck_coefficient_with_scattering_by_density_of_states_microvolt_per_K": {"300 K": [-562, -365, -178, -42], "600 K": [-662, -464, -269, -94], "900 K": [-710, -512, -314, -124]}, "seebeck_coefficient_by_axis_microvolt_per_K": {"best conducting": {"300 K": [-637, -440, -248, -86], "600 K": [-710, -512, -314, -118], "900 K": [-734, -536, -337, -133]}, "second": {"300 K": [-643, -446, -254, -100], "600 K": [-729, -530, -333, -142], "900 K": [-763, -564, -366, -168]}, "third": {"300 K": [-631, -433, -245, -123], "600 K": [-731, -533, -336, -147], "900 K": [-756, -558, -359, -157]}}, "conductivity_over_relaxation_time_1e18_per_ohm_m_s": {"300 K": [0.016, 0.16, 1.6, 12], "600 K": [0.012, 0.12, 1.1, 9.5], "900 K": [0.0089, 0.089, 0.87, 7.4]}, "conductivity_over_relaxation_time_by_axis_1e18_per_ohm_m_s": {"best conducting": {"300 K": [0.04, 0.4, 3.9, 30], "600 K": [0.028, 0.28, 2.8, 23], "900 K": [0.021, 0.21, 2.1, 17]}, "second": {"300 K": [0.0068, 0.068, 0.67, 5.4], "600 K": [0.0053, 0.053, 0.52, 4.6], "900 K": [0.0044, 0.044, 0.43, 3.9]}, "third": {"300 K": [0.0021, 0.021, 0.19, 1.5], "600 K": [0.0016, 0.016, 0.16, 1.4], "900 K": [0.0013, 0.013, 0.13, 1.2]}}, "fermi_level_above_the_conduction_band_bottom_eV": {"300 K": [-0.13, -0.07, 0.0, 0.09], "600 K": [-0.32, -0.2, -0.08, 0.07], "900 K": [-0.53, -0.35, -0.17, 0.03]}, "conductivity_mass_in_electron_masses": {"300 K": [1.7, 1.7, 1.8, 2.3], "600 K": [2.4, 2.4, 2.4, 3.0], "900 K": [3.2, 3.2, 3.2, 3.8]}, "seebeck_mass_in_electron_masses": {"300 K": [3.1, 3.1, 3.1, 3.2], "600 K": [2.8, 2.8, 2.7, 2.3], "900 K": [2.3, 2.2, 2.2, 1.9]}, "highest_power_factor_over_relaxation_time_1e10_W_per_m_K2_s": {"300 K": 12, "600 K": 18, "900 K": 17}, "doping_at_that_power_factor_per_cm3": {"300 K": 4e+20, "600 K": 5e+20, "900 K": 5e+20}, "seebeck_coefficient_at_that_power_factor_microvolt_per_K": {"300 K": -152, "600 K": -185, "900 K": -196}, "gap_of_these_bands_eV": 2.16}, "structure": {"cell": {"a": 7.124, "b": 7.154, "c": 8.421, "alpha": 85.14, "beta": 65.92, "gamma": 61.74}, "sites": [["N", "2i", 0.1022, -0.1463, 0.2782], ["H", "2i", -0.0009, -0.0292, 0.2272], ["H", "2i", 0.0979, 0.7627, 0.5215], ["H", "2i", 0.1808, 0.0696, 0.4775], ["H", "2i", 0.2617, 0.8484, 0.2251], ["H", "2i", 0.4815, 0.1805, 0.4403], ["Pb", "2i", 0.1791, 0.4907, 0.1357], ["C", "2i", 0.0004, 0.0974, 0.5303], ["C", "2i", 0.4073, 0.4009, 0.6423], ["C", "2i", 0.4182, 0.5849, 0.6752], ["C", "2i", 0.4871, 0.3228, 0.4675], ["S", "2i", 0.3089, 0.2586, 0.8086], ["S", "2i", 0.313, 0.7141, 0.8857]], "relaxed_in": "r²SCAN", "starting_structure": "a measured one from the Crystallography Open Database"}, "ground_state": {"method": "r²SCAN", "program": "dft", "energy_above_hull_meV_per_atom": 148, "magnetic_order": "none"}, "notes_on_the_results": {"notes": ["The bands have a gap of 2.16 eV, against a gap of 2.40 eV without spin–orbit coupling.", "Within 0.3 eV of their bottom, the conduction bands have minima at Γ (one valley).", "The remaining notes are on the crystal's structure and ground state.", "The crystal's relaxation moved far from the starting structure.", "Its cell's c ends 7% longer than in the measured structure from which it began, which is beyond the usual error."]}, "run_times": {"this_property": ["r²SCAN+SOC single point with band energies, 3 runs (26 atoms, 40 k-points): from 24 s (bands at 62 k-points) to 72 s (bands at 307 k-points) on 16 vCPUs (AMD EPYC), summing to 2.4 min.", "BoltzTraP2, band interpolation and Boltzmann transport (26 atoms, 7 bands, 458 irreducible k-points): 8 s on 4 vCPUs (Intel Xeon).", "BoltzTraP2, band interpolation and search for valleys (26 atoms, 7 bands, 458 irreducible k-points): 4 s on 4 vCPUs (Intel Xeon).", "Together these used 40 vCPU-minutes."]}}